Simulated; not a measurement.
{"formula": "K3MnPu2S6", "space_group": "C2/m", "property": "Bader charges", "method": {"name": "r²SCAN+rVV10, with Bader's analysis of the density", "program": "our DFT code", "known_error": "In our tests on over 100 crystals, our DFT code's and VASP's mean charges of an element differed by 0.01 e in the median, and by about 0.3 e at most, in perchlorates, where our DFT code's match a calculation with all the electrons."}, "notes": ["A Bader charge is not an oxidation state: in a salt it's usually smaller, and in an alloy it also counts how the atoms share the space.", "Our own script averages the atoms' charges, and gives any maximum of the density on a bond between two like atoms of a non-metal or metalloid to those atoms.", "Electrons between the atoms, as in an electride, count as an atom's unless the density has a maximum there.", "The values leave out spin–orbit coupling.", "The remaining notes are on the crystal's structure and ground state.", "A partly filled 5f shell has several states in r²SCAN, and a calculation can end in one that is up to 0.1 eV per atom above the lowest, with another gap and another ranking of the magnetic orders.", "Without a U, r²SCAN+rVV10 can turn an insulating sulfide or selenide with moments into a metal, as r²SCAN did GaV₄S₈ in our tests, though most such metals had no gap in HSE06 either.", "r²SCAN+rVV10 can give a metal moments that are too large, or that the real one lacks, and can choose the wrong order."], "caution": "The crystal's structure or ground state is in some doubt; see the notes after the results.", "values": {"mean_charges_e": {"K": 0.8, "Mn": 1.31, "Pu": 1.91, "S": -1.25}, "mean_basin_volumes_Å3": {"K": 20.7, "Mn": 12.6, "Pu": 19.6, "S": 31.1}}, "structure": {"cell": {"a": 6.904, "b": 12.033, "c": 7.596, "beta": 107.82}, "sites": [["K", "2a", 0, 0, 0], ["K", "4g", 0, 0.3342, 0], ["Mn", "2d", 0, 0.5, 0.5], ["Pu", "4h", 0, 0.1668, 0.5], ["S", "4i", 0.2397, 0, 0.6999], ["S", "8j", 0.2294, 0.3374, 0.7006]], "relaxed_in": "r²SCAN+rVV10", "starting_structure": "a calculated one from the Alexandria database"}, "ground_state": {"method": "r²SCAN+rVV10", "program": "our DFT code", "energy_above_hull_meV_per_atom": 17, "magnetic_order": "ferromagnetic", "kind_of_order_is_decided_in_this_method": false}, "notes_on_the_results": {"notes": ["The remaining notes are on the crystal's structure and ground state.", "The ground state's moments on plutonium are the spins alone, without the orbital moments that spin–orbit coupling brings. The real moments on plutonium, and their order, may be quite different, or they may vanish.", "The magnetic order is undecided, since the lowest states are too close to rank with confidence.", "A distortion to a lower symmetry shifts atoms by up to 0.02 Å, which is averaged out in the structure that is given.", "The ground state's Fermi level lies about 0.2 eV above a gap of about 0.3 eV, with 1 electron between them for every 12 atoms. r²SCAN puts the filled 5f levels of plutonium too high and the empty ones too low, which can close a gap, and then makes its magnetic order unreliable.", "Spin–orbit coupling takes the ground state's density of states at the Fermi level from 0.27 to 0.51 per eV per atom. So large a change may come from a sharp peak, and is then unreliable."]}, "run_times": {"this_property": ["Our DFT code, r²SCAN+rVV10 single point with Bader charges (48 atoms, 80 k-points, spin-polarised): 18 min on 16 vCPUs (Intel Xeon)."]}}